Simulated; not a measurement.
{"formula": "Zr3Pd2", "space_group": "P4/mbm", "property": "plasma frequency and Fermi velocity", "method": {"name": "r²SCAN", "program": "The DFT code and BoltzTraP2 26.3.1", "known_error": "In our tests on 28 metals, its plasma frequencies missed the measured ones by 13% in the median and were mostly too high, most of all in the magnets Fe and FeSn, at 1.7 and 2.6 times the measured."}, "notes": ["BoltzTraP2 interpolated the bands from 686 irreducible k-points. The sums over the Fermi surface are at 300 K, without spin–orbit coupling. The plasma frequency is Drude's, unscreened. All electrons are taken to have one mean free path λ, which isn't calculated. Correlations that make electrons heavier are left out."], "values": {"plasma_frequency_eV": 2.54, "rms_fermi_velocity_1e5_m_per_s": 2.29, "resistivity_times_mean_free_path_1e-16_ohm_m2": 19.5, "lowest_plasma_frequency_eV": 2.28, "highest_plasma_frequency_eV": 2.99, "resistivity_times_mean_free_path_along_best_axis_1e-16_ohm_m2": 14.0, "resistivity_times_mean_free_path_along_worst_axis_1e-16_ohm_m2": 24.1}, "structure": {"cell": {"a": 7.707, "c": 3.335}, "sites": [["Zr", "2a", 0, 0, 0], ["Zr", "4h", 0.1702, 0.6702, 0.5], ["Pd", "4g", 0.3726, 0.8726, 0]], "relaxed_in": "r²SCAN", "starting_structure": "a calculated one from the Alexandria database"}, "ground_state": {"method": "r²SCAN", "program": "dft", "energy_above_hull_meV_per_atom": 55, "magnetic_order": "none"}, "notes_on_the_results": {"notes": ["The plasma frequency is 2.28 eV in the ab plane and 2.99 along c, with a root mean square of 2.54. On their own k-mesh, these sums have 0.94 states per eV and atom at the Fermi level.", "The resistivity times λ is 24.1 × 10⁻¹⁶ Ω m² in the ab plane and 14.0 along c, with a harmonic mean of 19.5."]}, "run_times": {"this_property": ["r²SCAN single point with band energies (10 atoms, 216 k-points, bands at 48 k-points): 18 s on 4 vCPUs (AMD EPYC).", "r²SCAN single point with band energies, 6 runs (10 atoms, 216 k-points): from 10 s (bands at 120 k-points) to 30 s (bands at 320 k-points) on 16 vCPUs (AMD EPYC), summing to 2.1 min.", "BoltzTraP2, band interpolation and Boltzmann transport, 4 runs (10 atoms, 12 bands): from 4 s (48 irreducible k-points) to 7 s (686 irreducible k-points) on 4 vCPUs (AMD EPYC), summing to 20 s.", "Together these used 36 vCPU-minutes."]}}